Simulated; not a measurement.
{"formula": "Ba3MgRe2N6", "space_group": "P-3m1", "property": "Bader charges", "method": {"name": "r²SCAN, with Bader's analysis of the density", "program": "our DFT code", "known_error": "In our tests on over 100 crystals, our DFT code's and VASP's mean charges of an element differed by 0.01 e in the median, and by about 0.3 e at most, in perchlorates, where our DFT code's match a calculation with all the electrons."}, "notes": ["A Bader charge is not an oxidation state: in a salt it's usually smaller, and in an alloy it also counts how the atoms share the space.", "Our own script averages the atoms' charges, and gives any maximum of the density on a bond between two like atoms of a non-metal or metalloid to those atoms.", "The values leave out spin–orbit coupling.", "The remaining notes are on the crystal's structure and ground state.", "The gap in r²SCAN is typically 20 to 30% too narrow, by our tests."], "structure": {"cell": {"a": 6.12, "c": 7.121}, "sites": [["Ba", "1a", 0, 0, 0], ["Ba", "2d", "1/3", "2/3", 0.3014], ["Mg", "1b", 0, 0, 0.5], ["Re", "2d", "1/3", "2/3", 0.7527], ["N", "6i", 0.1694, 0.8306, 0.697]], "relaxed_in": "r²SCAN", "starting_structure": "a calculated one from the Alexandria database"}, "values": {"mean_charges_e": {"Ba": 1.48, "Mg": 1.74, "Re": 1.33, "N": -1.47}, "mean_basin_volumes_Å3": {"Ba": 25.7, "Mg": 5.3, "Re": 22.7, "N": 17.2}}, "ground_state": {"method": "r²SCAN", "program": "our DFT code", "energy_above_hull_meV_per_atom": 0, "magnetic_order": "none"}, "run_times": {"this_property": ["Our DFT code, r²SCAN single point with Bader charges (12 atoms, 180 k-points): 16 s on 4 vCPUs (Intel Xeon)."]}}